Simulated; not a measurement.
{"formula": "Fe5Cr(PO4)6", "space_group": "R3", "property": "electric field gradients and quadrupole couplings", "method": {"name": "r²SCAN+U (U = 2.5 eV on Fe and 1 eV on Cr)", "program": "dft", "known_error": "In our tests on 74 crystals, none a known magnet or with a U, 83 quadrupole couplings lay typically 10% from the measured ones, but small ones can be far off, and in four salts with nearly degenerate d orbitals Fe's Mössbauer splittings were mostly 1.6 to 3 times too large."}, "notes": ["The gradients are for atoms at rest. Vzz is the tensor's principal value of largest size. A coupling is the size of eQVzz/h, for the isotope's tabulated quadrupole moment Q (Stone, IAEA, INDC(NDS)-0833, 2021). A site's number counts its element's sites in the structure's order.", "The gradients are those of the magnetic state, whose order, uneven filling of the orbitals or slight distortion can give a site a gradient or an asymmetry that the structure's symmetry forbids. Where it makes a site's atoms differ, the largest is given. An NQR line leaves out the hyperfine field of that order, which would split it.", "The remaining notes are on the crystal's structure and ground state.", "In our tests on oxides, the gap in r²SCAN with a U missed measured ones by 0.5 eV on average, and was about as often too wide as too narrow.", "r²SCAN+U can choose the wrong magnetic order, or give one to a crystal that really has none."], "caution": "Some of these results are doubtful; see the notes after them.", "values": {"sites": {"Fe1": {"Vzz_1e21_V_per_m2": -2.61, "asymmetry": 0.0}, "Fe2": {"Vzz_1e21_V_per_m2": 2.63, "asymmetry": 0.0}, "Fe3": {"Vzz_1e21_V_per_m2": 2.34, "asymmetry": 0.0}, "Fe4": {"Vzz_1e21_V_per_m2": -2.24, "asymmetry": 0.0}, "Fe5": {"Vzz_1e21_V_per_m2": 2.65, "asymmetry": 0.0}, "Cr": {"Vzz_1e21_V_per_m2": 0.62, "asymmetry": 0.0, "isotope": "53Cr", "quadrupole_coupling_size_MHz": 2.26, "highest_NQR_line_MHz": 1.13}, "P1": {"Vzz_1e21_V_per_m2": 2.09, "asymmetry": 0.44}, "P2": {"Vzz_1e21_V_per_m2": 2.21, "asymmetry": 0.5}, "O1": {"Vzz_1e21_V_per_m2": 10.4, "asymmetry": 0.11, "Vzz_axis": "towards a neighbouring P", "isotope": "17O", "quadrupole_coupling_size_MHz": 6.41, "highest_NQR_line_MHz": 1.92}, "O2": {"Vzz_1e21_V_per_m2": 11.0, "asymmetry": 0.12, "Vzz_axis": "at 12° to its shortest bond (to P)", "isotope": "17O", "quadrupole_coupling_size_MHz": 6.79, "highest_NQR_line_MHz": 2.03}, "O3": {"Vzz_1e21_V_per_m2": 9.9, "asymmetry": 0.85, "Vzz_axis": "towards a neighbouring P", "isotope": "17O", "quadrupole_coupling_size_MHz": 6.13, "highest_NQR_line_MHz": 1.66}, "O4": {"Vzz_1e21_V_per_m2": 10.0, "asymmetry": 0.74, "Vzz_axis": "towards a neighbouring P", "isotope": "17O", "quadrupole_coupling_size_MHz": 6.19, "highest_NQR_line_MHz": 1.71}, "O5": {"Vzz_1e21_V_per_m2": 10.3, "asymmetry": 0.11, "Vzz_axis": "at 12° to its shortest bond (to P)", "isotope": "17O", "quadrupole_coupling_size_MHz": 6.35, "highest_NQR_line_MHz": 1.9}, "O6": {"Vzz_1e21_V_per_m2": 10.2, "asymmetry": 0.11, "Vzz_axis": "at 12° to its shortest bond (to P)", "isotope": "17O", "quadrupole_coupling_size_MHz": 6.32, "highest_NQR_line_MHz": 1.89}, "O7": {"Vzz_1e21_V_per_m2": 9.97, "asymmetry": 0.72, "Vzz_axis": "towards a neighbouring P", "isotope": "17O", "quadrupole_coupling_size_MHz": 6.17, "highest_NQR_line_MHz": 1.71}, "O8": {"Vzz_1e21_V_per_m2": 10.2, "asymmetry": 0.69, "Vzz_axis": "towards a neighbouring P", "isotope": "17O", "quadrupole_coupling_size_MHz": 6.3, "highest_NQR_line_MHz": 1.75}}}, "structure": {"cell": {"a": 8.552, "c": 20.141}, "sites": [["Fe", "3a", 0, 0, 0], ["Fe", "3a", 0, 0, 0.1449], ["Fe", "3a", 0, 0, 0.352], ["Fe", "3a", 0, 0, 0.4982], ["Fe", "3a", 0, 0, 0.6453], ["Cr", "3a", 0, 0, 0.8572], ["P", "9b", 0.0348, 0.6667, 0.9147], ["P", "9b", 0.0384, 0.3708, 0.4159], ["O", "9b", 0.0083, 0.8042, 0.3102], ["O", "9b", 0.0089, 0.2002, 0.8107], ["O", "9b", 0.0079, 0.8331, 0.9258], ["O", "9b", 0.0098, 0.1772, 0.4269], ["O", "9b", 0.1406, 0.6798, 0.853], ["O", "9b", 0.1413, 0.4604, 0.3531], ["O", "9b", 0.1665, 0.6769, 0.2369], ["O", "9b", 0.1669, 0.487, 0.7375]], "relaxed_in": "r²SCAN+U (U = 2.5 eV on Fe and 1 eV on Cr)", "starting_structure": "a calculated one from the Materials Project"}, "ground_state": {"method": "r²SCAN+U", "program": "dft", "energy_above_hull_meV_per_atom": 38, "magnetic_order": "ferrimagnetic"}, "notes_on_the_results": {"notes": ["By Löwdin's projections, O1's p orbital along the axis of Vzz holds 1.57 electrons, and the two across it 1.80 each on average; O2's p orbital along the axis of Vzz holds 1.54 electrons, and the two across it 1.79 each on average; O5's p orbital along the axis of Vzz holds 1.57 electrons, and the two across it 1.80 each on average. These counts move charge from anions to cations, so they compare only between sites with like neighbours, and to about 0.03 electron. In our tests such counts followed large changes of a gradient, but not always those of about 10%.", "Where the asymmetry is near 1, Vzz's sign and axis say little."]}, "run_times": {"this_property": ["r²SCAN+U single point with electric field gradients (36 atoms, 98 k-points, spin-polarised): 70 s on 16 vCPUs (AMD EPYC).", "r²SCAN+U single point (36 atoms, 98 k-points, spin-polarised): 1.8 min on 16 vCPUs (Intel Xeon).", "Together these used 47 vCPU-minutes."]}}